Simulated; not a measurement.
{"formula": "Cs2CrVBr6", "space_group": "C2/m", "property": "band gap", "method": {"name": "HSE06, without phonons or spin–orbit coupling", "program": "dft", "known_error": "In our tests on 44 magnetic insulators of 3d metals, HSE06 missed the measured gap, mostly an edge of absorption, by 0.7 eV on average, and was usually too wide."}, "notes": ["Whether the gap is direct is judged in the zone of the magnetic cell, which is twice as large as the crystal's primitive cell and folds its bands.", "Excitations within a partly filled d shell can absorb light far below this gap.", "The remaining notes are on the crystal's structure and ground state.", "r²SCAN+U+rVV10 can choose the wrong magnetic order, or give one to a crystal that really has none."], "caution": "The crystal's structure or ground state is in some doubt; see the notes after the results.", "structure": {"cell": {"a": 13.223, "b": 7.438, "c": 6.356, "beta": 91.54}, "sites": [["Cs", "4i", 0.3278, 0, 0.2464], ["Cr", "2a", 0, 0, 0], ["V", "2c", 0, 0, 0.5], ["Br", "4i", 0.1703, 0, 0.7294], ["Br", "8j", 0.0756, 0.243, 0.2443]], "relaxed_in": "r²SCAN+U+rVV10 (U = 1 eV on Cr and 1 eV on V)", "starting_structure": "a calculated one, made by putting other elements into a structure from the Materials Project or the Crystallography Open Database and relaxing it with the learned potential PET-OMat"}, "values": {"band_gap_eV": 2.84, "gap_type": "indirect", "least_direct_gap_eV": 2.88, "sizes_of_the_largest_moments_within_atomic_spheres_μB": {"Cr": 3.54, "V": 2.56}}, "ground_state": {"method": "r²SCAN+U+rVV10", "program": "dft", "energy_above_hull_meV_per_atom": 2, "band_gap_eV": 1.33, "magnetic_order": "antiferromagnetic", "kind_of_order_is_decided_in_this_method": false}, "notes_on_the_results": {"notes": ["The remaining notes are on the crystal's structure and ground state.", "The magnetic order is undecided, since the lowest states are too close to rank with confidence.", "The gap depends on the order: in r²SCAN+U+rVV10 and on the same k-points, another state, with a net moment of 1.0 μB per formula unit, has a gap that is 0.14 eV narrower."]}, "run_times": {"this_property": ["HSE06 single point with band energies (20 atoms, 18 k-points, bands at 6 k-points, spin-polarised): 46 s on 32 vCPUs (Intel Xeon)."]}}